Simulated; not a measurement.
{"formula": "CaAg3Ga2", "space_group": "P6/mmm", "property": "optical response and colour of a metal", "method": {"name": "r²SCAN", "program": "dft", "known_error": "In our tests on 21 metals, its reflectance near 633 nm missed the measured one by 4 percentage points in the median, but by 19 to 28 in copper, TiN and AuAl₂, and in an earlier test by 38 in VN."}, "notes": ["The spectrum is that of independent particles, without local fields or spin–orbit coupling. The free electrons' damping isn't calculated, but taken as 0.1 eV. The transitions between bands are smeared by 0.1 eV, and their lifetimes, which would smooth peaks and dips, are left out.", "A reflectance is a flat surface's at normal incidence, and the colour is that of its mirror reflection in daylight. They and ε are means over polarisations. The film is free-standing and has that mean ε, and the sunlight is AM1.5G. The sphere is far smaller than the wavelength, and a value for a range is a mean over photon energy. The dip is the lowest clear local minimum from 390 to 750 nm, and its place is only rough.", "r²SCAN puts the filled d bands of Ag too high, so any transitions from them begin too low, in a true metal by some tenths of an eV.", "The lowest plasmon is taken as the first energy at which ε₁ rises through zero with an ε₂ under 2, or under 5 if that zero is sharp. The strongest peak of energy loss can lie far higher. Over 8 eV ε₁ often grazes zero, so the plasmon can be many eV wide, and another zero could have counted. Its energy hasn't been tested against measurement."], "values": {"unscreened_plasma_energy_of_free_electrons_eV": 5.59, "least_unscreened_plasma_energy_over_polarisations_eV": 4.72, "polarisation_of_plasmon_and_onset": "along c", "lowest_plasmon_eV": 11.48, "interband_onset_eV": null, "reflectance_percent": {"450 nm": 69, "550 nm": 66, "633 nm": 65, "650 nm": 65}, "permittivity_at_633_nm": {"ε1": -9.4, "ε2": 15}, "dip_in_reflectance": {"wavelength_nm": 580, "reflectance_percent": 63}, "interband_ε2": {"0.5 eV": 64, "0.75 eV": 65, "1 eV": 44, "1.25 eV": 21, "1.5 eV": 17, "2 eV": 15, "3 eV": 4.9, "5 eV": 4.9}, "plasmonic_quality_−ε1/ε2_at_633_nm": 0.62, "colour_CIELAB": {"L*": 85, "a*": -1, "b*": -2, "C*": 3}, "sunlight_absorbed_by_an_opaque_piece_percent": 27, "daylight_through_a_10_nm_film_percent": 27, "width_of_hyperbolic_range_eV": 0.0, "absorption_of_a_small_sphere_in_water_um2_per_um3": {"400 to 700 nm": 22, "700 to 1350 nm": 3.9}, "mean_interband_ε2_from_800_to_2500_nm": 41}, "structure": {"cell": {"a": 5.661, "c": 4.286}, "sites": [["Ca", "1a", 0, 0, 0], ["Ag", "3g", 0.5, 0, 0.5], ["Ga", "2c", "1/3", "2/3", 0]], "relaxed_in": "r²SCAN", "starting_structure": "a calculated one from the Alexandria database"}, "ground_state": {"method": "r²SCAN", "program": "dft", "energy_above_hull_meV_per_atom": 73, "magnetic_order": "none"}, "notes_on_the_results": {"notes": ["The free electrons' plasma energy is 5.59 eV (4.7 across c and 7.0 along c). The plasmon is given for light polarised along c, where the crystal conducts best. With the transitions between bands, the lowest plasmon lies at 11.48 eV, where that polarisation's ε₁ rises through zero and ε₂, with the free electrons' part, is 0.98.", "Up to 8 eV, the mean ε₂ of the transitions between bands has a local peak of 7.0 at 4.0 eV. For light polarised along c, the ε₂ of the transitions between bands is already over 1 at 0.3 eV, the lowest energy that is looked at, so no onset is given. A clear window, in which it stays under 1 just above the plasmon, is looked for only where the plasmon lies under 5 eV.", "Between 0.5 and 5 eV, a small sphere of it in water absorbs with its most prominent peak at 3.38 eV, where its cross-section for each volume is 87 μm² per μm³ and ε is −4.0 + 3.7i for the polarisation that absorbs most. The sphere's plasmon needs ε₁ near −3.5 and a small ε₂.", "From 3.62 eV to 3.97 eV, ε₁ is negative for one polarisation and positive for another. But to count as hyperbolic it has to be larger in size than ε₂ in both, and no such range is 0.05 eV wide. Within that stretch it comes nearest at 3.76 eV, where ε is 0.82 + 5.8i across c and −3.1 + 4.9i along c."]}, "run_times": {"this_property": ["r²SCAN single point with independent-particle optics (6 atoms, 640 k-points, 88 bands, k·p interpolation between the k-points): 44 s on 4 vCPUs (AMD EPYC)."]}}